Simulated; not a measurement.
{"formula": "RbPaCl14", "space_group": "P1", "property": "relaxed structure and formation energy", "method": {"name": "r²SCAN+rVV10", "program": "dft", "known_error": "On compounds of Pa to Cm in our tests, with or without rVV10, it missed over 50 measured formation enthalpies by 0.07 to 0.08 eV per atom and 147 volumes by 2.2% on average. Its competing phases and elements may have used any of our builds. Put on one zero, their energies agreed within 0.13 meV per atom in nine of ten, but about one magnetic run in fifty ended in another state."}, "notes": ["DFT took every step of the relaxation. No distortion of lower symmetry was looked for, except any that an order of spins or orbitals brings, so the crystal may be unstable against one.", "The values with spin–orbit coupling rest on a further run, with no atom moved and the spins started along c. All the others leave it out. With Pa to Cm we haven't tested the coupling's effect on the formation energy against measurement, and it can differ much between functionals and between programs.", "The hull is built from a list of measured and predicted phases of these elements, in the same method. Most of those were relaxed by a learned potential and then loosely by DFT, which in a few left the potential's cell as it was.", "In our tests the cohesive energies of Th to Cm missed by up to 1 eV per atom.", "A label such as Cl1 counts that element's sites, in the structure's order.", "The formation energy is relative to bcc Rb, tetragonal Pa and Cl₂ molecules.", "Our list of phases has no other structure of this formula, so none was compared.", "Few compounds of Pa have been made, so a missing competing phase is likelier than usual.", "DFT overbinds the Cl₃⁻ ion. In our test of the free ion, Cl⁻ and Cl₂ bind by 1.07 eV in CCSD(T), but by 1.50 in r²SCAN and 1.29 in HSE06. So a crystal that holds it can seem more stable than it is, by about that difference for each ion. In our tests on three salts of Br₃⁻ and I₃⁻, which are measured from the solid halogens, r²SCAN and HSE06 differed by under 0.1 eV, against 0.6 to 0.7 for those of F₃⁻.", "Protactinium has no stable isotope, so this crystal is radioactive.", "r²SCAN+rVV10 can choose the wrong magnetic order, or give one to a crystal that really has none."], "caution": "Some of these results are doubtful; see the notes after them.", "values": {"formation_energy_eV_per_atom": -1.118, "energy_above_hull_meV_per_atom": 127, "cohesive_energy_eV_per_atom": 2.75, "band_gap_eV": 0.56, "gap_is_direct": false, "least_direct_gap_eV": 0.63, "density_g_per_cm3": 2.91, "volume_Å3_per_atom": 29.02, "magnetic_order": "ferromagnetic", "kind_of_order_is_decided_in_this_method": false, "net_moment_μB_per_formula_unit": 2.0, "formation_energy_with_spin_orbit_eV_per_atom": -1.124, "band_gap_with_spin_orbit_eV": 0.54, "dimensions_of_bonding": 3, "is_polar": true, "nearest_neighbours_Å": {"Cl–Cl": 2.06, "Pa–Cl": 2.54, "Rb–Cl": 3.39}, "neighbours": {"Rb": "12 Cl at 3.39 to 3.76 Å [RbCl₁₂ cuboctahedron]", "Pa": "6 Cl at 2.54 to 2.58 Å [PaCl₆ octahedron]", "Cl1, Cl4, Cl9 and Cl14": "1 Pa at 2.54 to 2.58 Å and 1 Rb at 3.39 to 3.64 Å", "Cl2": "2 Cl at 2.42 and 2.45 Å (121° apart)", "Cl3 and Cl10": "1 Pa at 2.55 to 2.57 Å and 2 Rb at 3.63 to 3.76 Å", "Cl5 and Cl6": "2 Cl (1 at 2.06 to 2.07 and 1 at 2.42 to 2.45 Å) (158° apart)", "Cl7, Cl8, Cl11 and Cl12": "1 Cl at 2.06 to 2.20 Å and 1 Rb at 3.51 to 3.74 Å", "Cl13": "2 Cl at 2.18 and 2.20 Å (153° apart)"}, "lowest_mixture_of_other_formulas": [{"formula": "Cl2", "space_group": "Cmce", "share_of_atoms": 0.5, "formation_energy_eV_per_atom": -0.207, "structure_is_from": "the Materials Project"}, {"formula": "RbPaCl6", "space_group": "R-3", "share_of_atoms": 0.5, "formation_energy_eV_per_atom": -2.283, "structure_is_from": "our own calculations"}], "energy_above_that_mixture_meV_per_atom": 127, "lower_form_from_a_second_start": {"space_group": "P1", "cell": {"a": 6.106, "b": 8.879, "c": 10.729, "alpha": 111.52, "beta": 83.48, "gamma": 117.35}, "sites": [["Rb", "1a", 0, 0, 0], ["Pa", "1a", 1.0023, 0.5035, 0.0036], ["Cl", "1a", -0.0484, 0.7578, 0.1956], ["Cl", "1a", -0.1451, 0.6741, 0.4498], ["Cl", "1a", 0.3509, 0.7508, 0.9304], ["Cl", "1a", 0.2721, 0.4876, 0.1549], ["Cl", "1a", 0.4808, 0.8611, 0.6396], ["Cl", "1a", 0.1162, 0.3982, 0.4997], ["Cl", "1a", 0.277, 0.2437, 0.3892], ["Cl", "1a", 0.3424, 0.0394, 0.7145], ["Cl", "1a", 0.7083, 0.5161, 0.8618], ["Cl", "1a", 0.6346, 0.2476, 0.0634], ["Cl", "1a", 0.7983, 0.6086, 0.616], ["Cl", "1a", 0.6212, 0.0712, 0.2594], ["Cl", "1a", 0.5822, 0.9619, 0.4001], ["Cl", "1a", 1.0501, 0.2538, 0.8052]]}}, "structure": {"cell": {"a": 6.5, "b": 8.812, "c": 9.694, "alpha": 99.56, "beta": 93.66, "gamma": 120.54}, "sites": [["Rb", "1a", 0, 0, 0], ["Pa", "1a", 0.9866, 0.4899, -0.0079], ["Cl", "1a", -0.0157, 0.7112, 0.1963], ["Cl", "1a", 0.0127, 0.5053, 0.5], ["Cl", "1a", 0.3204, 0.7603, 0.914], ["Cl", "1a", 0.3014, 0.4638, 0.137], ["Cl", "1a", 0.2247, 0.8317, 0.5759], ["Cl", "1a", 0.2355, 0.3509, 0.4635], ["Cl", "1a", 0.3269, 0.1732, 0.3633], ["Cl", "1a", 0.3269, 0.0828, 0.6998], ["Cl", "1a", 0.6679, 0.5154, 0.8422], ["Cl", "1a", 0.6555, 0.222, 0.0775], ["Cl", "1a", 0.6858, 0.7623, 0.6524], ["Cl", "1a", 0.6611, -0.014, 0.3002], ["Cl", "1a", 0.7155, 0.845, 0.4492], ["Cl", "1a", 0.9721, 0.264, 0.7856]], "relaxed_in": "r²SCAN+rVV10", "before_relaxation": {"source": "a calculated one from the Alexandria database", "space_group": "P1", "cell": {"a": 7.997, "b": 8.715, "c": 10.546, "alpha": 98.47, "beta": 91.76, "gamma": 117.06}, "sites": [["Rb", "1a", 0, 0, 0], ["Pa", "1a", 0.9973, 0.4985, 0.0121], ["Cl", "1a", 0.0081, 0.7103, 0.2112], ["Cl", "1a", 0.1989, 0.5843, 0.5389], ["Cl", "1a", 0.2401, 0.7645, 0.9272], ["Cl", "1a", 0.2611, 0.4536, 0.1148], ["Cl", "1a", 0.3313, 0.8968, 0.5917], ["Cl", "1a", 0.3322, 0.3963, 0.4591], ["Cl", "1a", 0.3484, 0.1854, 0.3486], ["Cl", "1a", 0.4116, 0.1334, 0.7155], ["Cl", "1a", 0.7318, 0.5437, 0.9051], ["Cl", "1a", 0.7568, 0.2321, 0.1001], ["Cl", "1a", 0.7719, 0.7687, 0.6759], ["Cl", "1a", 0.7771, 0.047, 0.3739], ["Cl", "1a", 0.8235, 0.8941, 0.5016], ["Cl", "1a", 0.9826, 0.2888, 0.8108]]}}, "notes_on_the_results": {"notes": ["A second start reached a lower form with another magnetic state, so the kind of order isn't decided.", "The crystal's relaxation moved far from the starting structure.", "The crystal's strongest bonds, judged by their lengths, formed chains before its relaxation, and now form a three-dimensional network. A bond that joins them, Rb–Cl, has shortened from 5.45 to 3.63 Å.", "Started from a learned potential's guess instead, DFT relaxes the crystal into another form, with space group P1 and 29.98 Å³ per atom, which is 96 meV per atom lower, and which the energy above the hull doesn't count. That form has no moments.", "Neighbours in that form: Rb has 12 Cl at 3.42 to 4.16 Å [3 more Cl at 4.63 to 4.73 Å]. Pa has 6 Cl at 2.52 to 2.58 Å [PaCl₆ octahedron, angles 87 to 96°]. Cl1, Cl4, Cl9 and Cl14 have 1 Pa at 2.52 to 2.55 Å and 1 Rb at 3.42 to 3.61 Å. Cl2, Cl5, Cl6, Cl11 and Cl13 have 1 Cl at 2.00 to 2.02 Å. Cl3 and Cl10 have 1 Pa at 2.56 to 2.58 Å and 2 Rb at 3.46 to 3.65 Å. Cl7 has 1 Cl at 2.01 Å and 1 Rb at 4.07 Å. Cl8 and Cl12 have 1 Cl at 2.00 to 2.01 Å and 1 Rb at 3.48 to 3.54 Å.", "In that form the strongest bonds, judged by their lengths, form layers and separate Cl₂ groups, and the shortest contact between those is Cl–Cl at 2.93 Å. That joins two of one kind of part, and not parts of different kinds.", "The other values and the later notes are of the crystal, and not of that form.", "The magnetic order is undecided, since the lowest states are too close to rank with confidence.", "The band gap runs from the top of the valence bands at Γ in the majority spin to the bottom of the conduction bands at the zone-boundary point k = (0.5, 0, 0) in the other. The least direct gap within one spin lies at a point near k = (0.33, −0.11, 0.4). Here k is in the reciprocal axes of the conventional cell.", "Spin–orbit coupling changes the gap by at most a third, and on average narrows the direct gaps by under a third of the least one, so the bands are taken not to be inverted by it.", "Where a spin is spread over several atoms, as here, the gap in r²SCAN+rVV10 was typically about half of HSE06's in our tests."]}, "run_times": {"relaxation_and_ground_state": ["The learned potential PET-MAD, first guess at the structure, which DFT may not use (16 atoms): 15 s on 4 vCPUs (Intel Xeon).", "r²SCAN+rVV10 single point, 52 runs: from 11 s (16 atoms, 32 k-points, light settings) to 95 s (32 atoms, 18 k-points, spin-polarised, light settings) on 16 vCPUs (Intel Xeon), summing to 31 min.", "r²SCAN+rVV10 relaxation, 6 runs (16 atoms): from 13 s (24 k-points, 2 steps) to 63 s (60 k-points, spin-polarised, 6 steps) on 16 vCPUs (Intel Xeon), summing to 3.6 min.", "r²SCAN+rVV10 single point with band energies, 4 runs (16 atoms, spin-polarised): from 12 s (32 k-points, bands at 21 k-points) to 93 s (100 k-points, bands at 187 k-points) on 16 vCPUs, summing to 3.1 min.", "r²SCAN+rVV10+SOC single point with band energies, 2 runs (16 atoms, 32 k-points): 35 s (bands at 21 k-points) and 67 s (with a search for the band edges over many further k-points) on 16 vCPUs.", "Together these used 10 vCPU-hours."]}}